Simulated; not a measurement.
{"material": "amorphous Ge₉Se₆₇S₂₄", "nominal_atomic_percent": {"Ge": 9.0, "S": 24.0, "Se": 67.0}, "how_its_cells_were_made": "A learned potential (a NEP) cooled 6 melts of about 100 atoms (starting temperature 1200 K) at 0.7 K/ps, under 0.3 GPa, and another, PET-MAD, annealed them. VASP, in r²SCAN+rVV10 without spin, then relaxed each glass's atoms and volume at 0 K. The melts were cooled under a load, which was chosen to bring six trial glasses near their measured densities. So fast a quench leaves more disorder than a real glass has, and the composition may really crystallise or unmix.", "cell": "Number 6 of 6. One cell's values scatter about the glass's.", "atoms_in_the_cell": {"Ge": 9, "S": 24, "Se": 67}, "structure": {"method": "A learned potential's quench, last relaxed in r²SCAN+rVV10 by our DFT code.", "cubic_cell_side_angstrom": 14.353, "positions_angstrom": {"Ge": [[8.12, 2.0, 13.47], [7.59, 4.97, 1.08], [4.82, 3.18, 14.11], [14.15, 3.07, 14.14], [12.99, 7.88, 6.47], [12.3, 5.49, 4.15], [12.58, 7.86, 1.39], [14.1, 2.5, 4.86], [2.25, 2.85, 6.47]], "S": [[9.81, 1.38, 0.53], [3.14, 11.19, 6.54], [8.35, 7.74, 13.33], [2.02, 13.44, 14.01], [2.89, 2.39, 0.51], [9.54, 11.33, 11.97], [8.81, 4.14, 2.8], [7.62, 11.76, 12.59], [5.7, 8.2, 11.19], [0.11, 3.45, 6.83], [4.34, 4.96, 4.57], [10.82, 7.35, 6.34], [12.9, 3.53, 3.27], [5.47, 4.43, 1.49], [1.11, 12.12, 4.12], [13.23, 10.74, 11.53], [12.61, 10.67, 8.26], [14.04, 9.12, 2.53], [14.07, 8.9, 11.52], [6.03, 1.3, 13.92], [2.82, 8.0, 7.17], [2.6, 9.43, 5.69], [3.53, 3.5, 10.75], [9.46, 9.74, 10.67]], "Se": [[5.18, 1.74, 8.22], [10.57, 4.2, 10.65], [0.99, 8.96, 13.41], [10.84, 11.93, 8.27], [7.33, 12.62, 1.75], [13.23, 10.21, 6.17], [9.34, 10.22, 5.31], [5.36, 9.93, 9.63], [0.07, 2.26, 11.89], [2.87, 12.89, 3.05], [2.84, 1.26, 8.16], [13.66, 0.02, 8.73], [14.27, 4.45, 11.05], [6.49, 2.29, 5.01], [1.08, 12.82, 9.11], [3.5, 10.96, 10.44], [6.07, 13.28, 5.88], [11.89, 3.0, 9.12], [8.01, 2.13, 3.24], [10.94, 6.72, 2.66], [7.35, 5.89, 6.84], [1.68, 4.3, 0.56], [8.94, 10.57, 8.67], [1.99, 2.07, 4.23], [11.4, 9.37, 14.33], [4.63, 7.7, 2.34], [10.53, 7.55, 13.08], [13.89, 1.19, 1.22], [13.67, 6.38, 14.17], [13.87, 10.97, 1.25], [6.26, 14.05, 8.12], [3.58, 11.18, 1.62], [14.06, 13.64, 6.46], [8.55, 0.98, 11.37], [2.99, 0.02, 12.16], [7.67, 8.64, 4.54], [11.03, 5.15, 6.12], [5.42, 11.14, 6.47], [12.25, 4.47, 14.27], [4.78, 4.65, 12.23], [2.65, 7.37, 13.06], [1.39, 8.49, 8.77], [10.63, 13.99, 13.8], [12.72, 0.56, 5.07], [10.88, 0.75, 11.75], [2.04, 4.78, 9.9], [7.91, 2.91, 6.81], [7.27, 10.85, 0.24], [4.68, 8.64, 13.01], [7.6, 5.9, 9.16], [10.17, 10.59, 3.18], [4.56, 12.78, 11.74], [6.41, 8.08, 6.38], [13.6, 12.53, 2.98], [7.83, 7.36, 1.08], [9.89, 6.21, 9.7], [0.53, 12.22, 11.29], [9.58, 12.75, 2.51], [9.91, 1.83, 6.09], [14.21, 6.76, 4.74], [14.23, 13.92, 13.89], [5.09, 9.91, 2.97], [13.88, 7.05, 8.52], [3.03, 6.5, 3.6], [10.61, 1.21, 8.23], [8.31, 4.35, 13.27], [3.78, 4.68, 6.67]]}}, "density": {"method": "The volume that VASP's r²SCAN+rVV10 gave after the learned potential's quench.", "known_error": "It was about 4% under the measured density in 32 chalcogenide glasses and films.", "g_per_cm3": 3.77}, "thermal_conductivity": {"method": "Calculated by the harmonic theory of Allen and Feldman, in r²SCAN+rVV10 without spin, by our plane-wave PAW DFT code. That relaxed the cell's atoms again at its volume, to 0.003 eV/Å, and found its force constants by perturbation theory, at 300 eV and Γ. They were interpolated to 4×4×4 wavevectors, with the long-ranged forces of the Born charges. A mode's diffusivity sums its couplings to the others by the heat flux, and we gave that sum's delta function a Gaussian's standard deviation of 0.4 meV, which is four spacings of the lower half of the modes. The modes have Bose–Einstein statistics, and the structure is frozen at every temperature. Anharmonicity, the long free paths of sound waves, any electrons' heat and a film's interfaces are left out.", "known_error": "It usually reads low, and it failed its check on changes. For about 35 chalcogenide glasses and films at room temperature, it gave a median of about 0.75 of the measured value, and 0.6 to 1.15 for eight in ten. Most bulk selenides read about 0.7, as did Ge₂Sb₂Te₅, the best-measured film, while one laboratory's films and two Te-rich glasses mostly read high. It followed the changes among bulk Ge–Ga–Se glasses, but among like tellurides it did worse than assuming none. Other temperatures are unchecked, and many such glasses soften or crystallise below 600 K.", "at_300_k_w_per_m_k": 0.127, "along_x_y_and_z_at_300_k_w_per_m_k": [0.118, 0.133, 0.129], "by_temperature_w_per_m_k": {"100 K": 0.118, "150 K": 0.123, "200 K": 0.125, "250 K": 0.126, "300 K": 0.127, "400 K": 0.127, "500 K": 0.128, "600 K": 0.128}}, "dielectric_response": {"method": "Perturbation theory in r²SCAN+rVV10 by our DFT code, on one shifted k-point, with the ions' part from the harmonic modes at Γ. One soft mode can dominate that part in a cell.", "known_error": "These weren't checked against measurements, and defect levels in a quenched cell's gap can inflate them. In 99 chalcogenide cells the electronic constant was a median 6% above that of a method in VASP, and the static one 9%.", "electronic_dielectric_constant": 6.47, "static_dielectric_constant": 7.68, "mean_born_charges_e": {"Ge": 2.49, "S": -0.49, "Se": -0.16}}, "run_times": ["r²SCAN+rVV10 relaxation, perturbation theory with a field and Allen–Feldman sums in our DFT code (100 atoms): 971 s on 16 vCPUs (AMD EPYC)."]}